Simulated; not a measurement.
{"formula": "CaMg2SbN", "space_group": "P4/mmm", "property": "lattice thermal conductivity", "of": {"temperature_K": 300}, "method": {"name": "the phonons' Boltzmann equation with three-phonon, four-phonon and isotope scattering, and wave-like tunnelling between branches, on forces from r²SCAN", "program": "The DFT code, phono3py 4.13 and FourPhonon 1.3, with our own scripts for the force constants", "known_error": "In our test of r²SCAN near 300 K on 44 crystals that are bonded in three dimensions, it lay typically 13% above single crystals' measured values and 50% above polycrystals', and one in ten was off by a factor of 2."}, "notes": ["Ca and Mg are ordered here on sites with like surroundings, over which a real sample may mix them at random. The conductivity is the ordered model's. Scattering by disorder is left out, so the disordered alloy's may be several times lower, above all where it mixes unlike masses.", "The conductivity is a mean over directions, for the perfect lattice as it is at 0 K, whether or not that survives to this temperature.", "The force constants were fitted to the forces in 102 randomly displaced supercells, with Born charges found by perturbation theory with r²SCAN.", "The strongest bonds set the cubic forces' share, which says little of a loosely held atom.", "The carriers' medians are weighted by the heat that each mode carries, and that of the free path needn't be the product of the other two. These medians follow whichever modes still carry the heat, so more scattering can raise them.", "Branches are counted from the lowest at each wavevector.", "The phonons' mesh has 2,925 wavevectors, and a listed mode's share of the heat is that of all its equivalent wavevectors together. The modes nearest Γ also stand for the longer waves that the mesh misses, so their shares, and those of the lowest frequencies, depend on the mesh. The four-phonon rates are sampled at random, so the lifetime and share of a mode that is scattered mostly that way can be far off.", "Tunnelling between branches is in the conductivity, and is left out of the shares of the heat and of the medians.", "Wavevectors q are in the reciprocal axes of the conventional cell.", "The values leave out spin–orbit coupling.", "The remaining notes are on the crystal's structure and ground state.", "The ground state's two gaps alone don't show whether spin–orbit coupling has inverted the bands.", "With spin–orbit coupling a gap in r²SCAN is usually too narrow, unless the bands are inverted, so it needn't be nearer the real one than the gap without."], "caution": "The crystal's structure or ground state is in some doubt; see the notes after the results.", "values": {"conductivity_W_per_m_K": 5.6, "conductivity_by_axis_W_per_m_K": {"a": 6.3, "b": 6.3, "c": 4.2}, "isotopically_pure_conductivity_W_per_m_K": 5.7, "conductivity_in_100_nm_grains_W_per_m_K": 4.2, "conductivity_by_axis_within_one_100_nm_grain_W_per_m_K": {"a": 4.7, "b": 4.7, "c": 3.1}, "frequency_below_which_heat_is_carried_in_100_nm_grains_cm-1": {"50%": 112, "90%": 271}, "percent_of_heat_by_the_lowest_three_branches_in_100_nm_grains": 51, "lattice_thermal_diffusivity_mm2_per_s": 2.8, "isochoric_heat_capacity_MJ_per_m3_K": 1.97, "heat_carriers": {"median_free_path_nm": 11, "median_speed_km_per_s": 3.1, "median_lifetime_ps": 3.9, "percent_of_heat_capacity_that_carries_half_the_heat": 2.8}, "frequency_below_which_heat_is_carried_cm-1": {"50%": 88, "90%": 257}, "percent_of_heat_by_frequency_cm-1": {"0 to 50": 31, "50 to 100": 24, "100 to 150": 19, "150 to 200": 5, "200 to 250": 9, "250 to 300": 6, "300 to 350": 1, "over 350": 4}, "percent_of_heat_by_branch": {"1": 13, "2": 26, "3": 24, "4": 9, "5": 4, "6": 1, "7 to 15": 23}, "modes_that_carry_the_most_heat": [{"branch": 3, "at": "q = (1/15, 0, 0)", "equivalent_wavevectors": 4, "frequency_cm-1": 30, "speed_km_per_s": 5.8, "lifetime_ps": 68, "percent_of_heat": 4.7}, {"branch": 2, "at": "q = (1/15, 0, 0)", "equivalent_wavevectors": 4, "frequency_cm-1": 24, "speed_km_per_s": 4.7, "lifetime_ps": 64, "percent_of_heat": 2.9}, {"branch": 2, "at": "q = (1/15, 0, 1/13)", "equivalent_wavevectors": 8, "frequency_cm-1": 31, "speed_km_per_s": 4.2, "lifetime_ps": 38, "percent_of_heat": 2.4}, {"branch": 3, "at": "q = (1/15, 0, 1/13)", "equivalent_wavevectors": 8, "frequency_cm-1": 42, "speed_km_per_s": 5.3, "lifetime_ps": 23, "percent_of_heat": 2.3}, {"branch": 3, "at": "q = (1/15, 1/15, 0)", "equivalent_wavevectors": 4, "frequency_cm-1": 49, "speed_km_per_s": 6.5, "lifetime_ps": 29, "percent_of_heat": 2.2}, {"branch": 1, "at": "q = (1/15, 0, 0)", "equivalent_wavevectors": 4, "frequency_cm-1": 19, "speed_km_per_s": 3.6, "lifetime_ps": 70, "percent_of_heat": 1.9}, {"branch": 1, "at": "q = (1/15, 0, 1/13)", "equivalent_wavevectors": 8, "frequency_cm-1": 27, "speed_km_per_s": 3.6, "lifetime_ps": 40, "percent_of_heat": 1.8}, {"branch": 3, "at": "q = (1/15, 1/15, 1/13)", "equivalent_wavevectors": 8, "frequency_cm-1": 55, "speed_km_per_s": 5.8, "lifetime_ps": 16, "percent_of_heat": 1.8}], "heat_capacity_weighted_anharmonic_linewidth_percent_of_frequency": 2.6, "cubic_forces_at_classical_thermal_displacements_percent_of_harmonic": 14, "four_phonon_percent_of_heat_carrying_phonons_scattering": 16, "tunnelling_percent_of_conductivity": 4}, "structure": {"cell": {"a": 4.39, "c": 4.815}, "sites": [["Ca", "1a", 0, 0, 0], ["Mg", "2e", 0, 0.5, 0.5], ["Sb", "1c", 0.5, 0.5, 0], ["N", "1b", 0, 0, 0.5]], "relaxed_in": "r²SCAN", "starting_structure": "a calculated one from the Alexandria database"}, "ground_state": {"method": "r²SCAN", "program": "dft", "energy_above_hull_meV_per_atom": 85, "magnetic_order": "none"}, "notes_on_the_results": {"notes": ["The conductivity would be 21% higher without four-phonon scattering, and 1% lower in the relaxation-time approximation.", "Our own correction for the longest sound waves, which phono3py's mesh samples poorly, gives 9% of the conductivity.", "The grains' walls are taken to scatter every phonon. The conductivity in grains includes 0.21 W/(m K) of tunnelling, which was calculated again with the walls' scattering added to the modes' widths. The values by axis within one grain include tunnelling.", "Tunnelling isn't calculated again for the mean values without four-phonon scattering and with one isotope of each element, but is held at 0.21 W/(m K).", "By the fitted force constants, the lowest optical mode at Γ is 71 cm⁻¹, moving the atoms mostly along c, with 44% of its kinetic energy on Sb, 38% on Mg and 16% on Ca; and the lowest mode of the waves that double the cell, at M, is 55 cm⁻¹, moving the atoms mostly along c, with 100% of its kinetic energy on Sb. A mode can be low because its atoms are heavy, so these shares needn't show which atom is held most loosely.", "A separate calculation of its harmonic spectrum, by frozen waves, found no imaginary mode at its own wavevectors.", "The remaining notes are on the crystal's structure and ground state.", "In r²SCAN, a gap as narrow as this crystal's is often half the real one, or less."]}, "run_times": {"this_property": ["Drawing of randomly displaced supercells: 1 s on 4 vCPUs (AMD EPYC).", "r²SCAN single point, 104 runs: from 5 s (20 atoms, 45 k-points) to 62 s (30 atoms, 48 k-points) on 16 vCPUs, summing to 30 min.", "r²SCAN single point, 2 runs (20 atoms, 40 k-points): 24 s each on 4 vCPUs (Intel Xeon).", "r²SCAN DFPT permittivity and Born charges with their ground state (5 atoms, 392 k-points, 5,184-point k-mesh for the density and further k-points of its own for the field's response): 39 s on 16 vCPUs (Intel Xeon).", "phono3py and FourPhonon, phonon Boltzmann transport with three-phonon scattering and randomly sampled four-phonon processes, after a fit of force constants to given forces (5 atoms, 2,925 three-phonon q-points): 2.7 min on 16 vCPUs (AMD EPYC).", "Together these used 8.8 vCPU-hours."]}}